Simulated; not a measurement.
{"formula": "BaIrSi3", "space_group": "I4mm", "property": "relaxed structure and formation energy", "method": {"name": "r²SCAN", "program": "dft", "known_error": "On alloys and other crystals with few anions or none in our tests, it missed measured formation enthalpies by 0.05 eV per atom and volumes by 1.5% on average. Its competing phases and elements may have used any of our builds. Put on one zero, their energies agreed within 0.13 meV per atom in nine of ten, but about one magnetic run in fifty ended in another state."}, "notes": ["A learned potential took the relaxation's first steps, and DFT finished it. No distortion of lower symmetry was looked for, except any that an order of spins or orbitals brings, so the crystal may be unstable against one.", "The values with spin–orbit coupling rest on a further run, with no atom moved. All the others leave it out.", "The hull is built from a list of measured and predicted phases of these elements, in the same method. Most of those were relaxed by a learned potential and then loosely by DFT, which in a few left the potential's cell as it was.", "In our tests the cohesive energies of 22 transition metals missed by 0.4 eV per atom on average, and a compound carries its elements' errors in proportion.", "The states at the Fermi level are averaged over about 0.1 eV.", "A label such as Si1 counts that element's sites, in the structure's order.", "The formation energy is relative to bcc Ba, fcc Ir and diamond Si.", "Our list of phases has no other structure of this formula, so none was compared."], "structure": {"cell": {"a": 4.388, "c": 10.069}, "sites": [["Ba", "2a", 0, 0, 0], ["Ir", "2a", 0, 0, 0.3492], ["Si", "2a", 0, 0, 0.5953], ["Si", "4b", 0, 0.5, 0.2455]], "relaxed_in": "r²SCAN", "before_relaxation": {"source": "a calculated one, made by putting other elements into a structure from the Materials Project or the Crystallography Open Database and relaxing it with the learned potential PET-OMat", "space_group": "I4mm", "cell": {"a": 4.415, "c": 10.092}, "sites": [["Ba", "2a", 0, 0, 0], ["Ir", "2a", 0, 0, 0.3499], ["Si", "2a", 0, 0, 0.5976], ["Si", "4b", 0, 0.5, 0.2453]]}}, "values": {"formation_energy_eV_per_atom": -0.559, "energy_above_hull_meV_per_atom": 66, "cohesive_energy_eV_per_atom": 5.19, "band_gap_eV": 0.0, "states_at_fermi_level_per_eV_per_atom": 0.34, "unenhanced_sommerfeld_coefficient_mJ_per_K2_per_mol_of_atoms": 0.8, "density_g_per_cm3": 7.09, "volume_Å3_per_atom": 19.39, "magnetic_order": "none", "formation_energy_with_spin_orbit_eV_per_atom": -0.553, "band_gap_with_spin_orbit_eV": 0.0, "states_at_fermi_level_with_spin_orbit_per_eV_per_atom": 0.37, "dimensions_of_bonding": 3, "is_polar": true, "nearest_neighbours_Å": {"Ir–Si": 2.43, "Ba–Si": 3.25}, "neighbours": {"Ba": "12 Si (4 at 3.25, 4 at 3.31 and 4 at 3.37 Å) and 5 Ir (4 at 3.45 and 1 at 3.52 Å)", "Ir": "5 Si (4 at 2.43 and 1 at 2.48 Å) and 5 Ba (4 at 3.45 and 1 at 3.52 Å)", "Si1": "1 Ir at 2.48 Å, 4 Si at 2.66 Å and 4 Ba at 3.25 Å", "Si2": "2 Ir at 2.43 Å, 2 Si at 2.66 Å and 4 Ba (2 at 3.31 and 2 at 3.37 Å) [4 more Si at 3.10 Å]"}, "lowest_mixture_of_other_formulas": [{"formula": "BaIr2Si2", "space_group": "P2_1/c", "share_of_atoms": 0.357, "formation_energy_eV_per_atom": -0.958, "structure_is_from": "the Materials Project"}, {"formula": "BaIr2Si9", "space_group": "C2/c", "share_of_atoms": 0.343, "formation_energy_eV_per_atom": -0.426, "structure_is_by_analogy": true}, {"formula": "BaSi2", "space_group": "Pnma", "share_of_atoms": 0.3, "formation_energy_eV_per_atom": -0.456, "structure_is_from": "the Materials Project"}], "energy_above_that_mixture_meV_per_atom": 66}, "notes_on_the_results": {"notes": ["The relaxed crystal is itself among the listed phases, one built by analogy with a form of BaIrGe₃.", "No lower state came from starting with parallel or opposed spins."]}, "run_times": {"relaxation_and_ground_state": ["The learned potential PET-MAD, first guess at the structure, which DFT may not use (5 atoms): 13 s on 4 vCPUs (AMD EPYC).", "r²SCAN single point, 10 runs: from 6 s (5 atoms, 400 k-points, light settings) to 24 s (5 atoms, 972 k-points) on 4 vCPUs (Intel Xeon), summing to 2.4 min.", "r²SCAN single point (10 atoms, 256 k-points, spin-polarised, light settings): 9 s on 16 vCPUs (Intel Xeon).", "r²SCAN relaxation (5 atoms, 400 k-points, 5 steps): 22 s on 4 vCPUs (Intel Xeon).", "r²SCAN single point with band energies (5 atoms, 512 k-points, bands at 199 k-points): 42 s on 4 vCPUs (Intel Xeon).", "r²SCAN single point with density of states (5 atoms, 243 k-points, 1,944-point k-mesh for the density of states): 14 s on 4 vCPUs (Intel Xeon).", "r²SCAN+SOC single point with density of states (5 atoms, 243 k-points, 1,944-point k-mesh for the density of states): 16 s on 16 vCPUs (Intel Xeon).", "Together these used 22 vCPU-minutes."]}}